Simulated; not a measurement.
{"formula": "Ir2ZnSi", "space_group": "Cmcm", "property": "optical response and colour of a metal", "method": {"name": "r²SCAN", "program": "our DFT code", "known_error": "In our tests on 21 metals, its reflectance near 633 nm missed the measured one by 4 percentage points in the median, but by 19 to 28 in copper, TiN and AuAl₂, and in an earlier test by 38 in VN."}, "notes": ["The spectrum is that of independent particles, without local fields or spin–orbit coupling. The free electrons' damping isn't calculated, but taken as 0.1 eV. The transitions between bands are smeared by 0.1 eV, and their lifetimes, which would smooth peaks and dips, are left out.", "A reflectance is a flat surface's at normal incidence, and the colour is that of its mirror reflection in daylight. They and ε are means over polarisations. The film is free-standing and has that mean ε, and the sunlight is AM1.5G. The sphere is far smaller than the wavelength, and a value for a range is a mean over photon energy.", "The lowest plasmon is taken as the first energy at which ε₁ rises through zero with an ε₂ under 2, or under 5 if that zero is sharp. The strongest peak of energy loss can lie far higher. Over 8 eV ε₁ often grazes zero, so the plasmon can be many eV wide, and another zero could have counted. Its energy hasn't been tested against measurement."], "caution": "The crystal's structure or ground state is in some doubt; see the notes after the results.", "structure": {"cell": {"a": 2.908, "b": 10.643, "c": 7.085}, "sites": [["Ir", "8f", 0, 0.1317, 0.025], ["Zn", "4c", 0, 0.4776, 0.25], ["Si", "4c", 0, 0.7383, 0.25]], "relaxed_in": "r²SCAN", "starting_structure": "a calculated one from the Alexandria database"}, "values": {"unscreened_plasma_energy_of_free_electrons_eV": 5.47, "least_unscreened_plasma_energy_over_polarisations_eV": 2.92, "polarisation_of_plasmon_and_onset": "along a", "lowest_plasmon_eV": 22.71, "interband_onset_eV": null, "reflectance_percent": {"450 nm": 47, "550 nm": 49, "633 nm": 49, "650 nm": 49}, "permittivity_at_633_nm": {"ε1": 0.19, "ε2": 19}, "interband_ε2": {"0.5 eV": 68, "0.75 eV": 36, "1 eV": 20, "1.25 eV": 13, "1.5 eV": 13, "2 eV": 18, "3 eV": 11, "5 eV": 9.3}, "colour_CIELAB": {"L*": 75, "a*": 1, "b*": 1, "C*": 1}, "sunlight_absorbed_by_an_opaque_piece_percent": 43, "daylight_through_a_10_nm_film_percent": 29, "width_of_hyperbolic_range_eV": 0.0, "absorption_of_a_small_sphere_in_water_um2_per_um3": {"400 to 700 nm": 16, "700 to 1350 nm": 7.3}, "mean_interband_ε2_from_800_to_2500_nm": 26}, "ground_state": {"method": "r²SCAN", "program": "our DFT code", "energy_above_hull_meV_per_atom": 84, "magnetic_order": "none"}, "repeats": [{"of": "a metal's optical spectrum", "report": ["Where the record gives no value, any figure that this repeat has for it isn't a value either.", "Optical spectrum by independent particles, in VASP with r²SCAN, on the structure that r²SCAN relaxed in our DFT code, without local fields or spin–orbit coupling. It takes from our DFT code what the highest bands add to ε₁. The free electrons' damping isn't calculated, but taken as 0.1 eV. VASP smears the transitions by 0.25 eV, against 0.1 in our DFT code, so more of the lowest ones' absorption can show at 0.5 eV.", "The free electrons' plasma energy is 5.37 eV (6.4 along a, 2.9 along b and 6.0 along c). The plasmon is given for light polarised along a, where the crystal conducts best. That polarisation's ε₁ first rises through zero at 1.90 eV, but with an ε₂ of 11 that is too damped to count as a plasmon. The lowest zero that is sharp, or has little loss, is the plasmon at 22.40 eV.", "The transitions between bands give a mean ε₂ of 61 at 0.5 eV, 22 at 1 eV, 17 at 2 eV, 11 at 3 eV and 9.2 at 5 eV. Up to 8 eV, it has peaks of 17 at 1.9 eV and 10 at 7.3 eV. For light polarised along a, their ε₂ is already over 1 at 0.3 eV, the lowest energy that is looked at, so no onset is given. A clear window, in which it stays under 1 just above the plasmon, is looked for only where the plasmon lies under 5 eV.", "At 633 nm (1.96 eV) the mean ε is 1.2 + 18i, which carries no surface plasmon at this wavelength, so that the quality −ε₁/ε₂ counts as 0, and a flat surface reflects 49%, as a mean over polarisations. By axis, ε is 0.20 + 10i along a, 6.6 + 13i along b and −3.2 + 29i along c. By axis it reflects 43% along a, 42% along b and 61% along c, a contrast of 20 points by the unrounded values.", "It reflects 47% at 450 nm, 48% at 550 nm and 49% at 650 nm. In daylight that is a lightness L* of 75, with a* = 0 (red is positive and green negative) and b* = 1 (yellow is positive and blue negative), for a chroma of 1.", "An opaque piece absorbs 43% of sunlight (AM1.5G), and a free film 10 nm thick, with its ε averaged over directions, would pass 28% of daylight.", "A sphere of it in water, far smaller than the wavelength, has a cross-section for absorption, in μm² for each μm³, of 16 from 400 to 700 nm and 7.4 from 700 to 1350 nm, as means over photon energy. It has no strong, clear peak between 0.5 and 5 eV, but rises to 36 by 5 eV. The sphere's plasmon needs ε₁ near −3.5 and a small ε₂.", "From 800 to 2500 nm the transitions between bands give a mean ε₂ of 27. Within that range their ε₂ is 61 at 0.5 eV, 39 at 0.75 eV, 22 at 1 eV, 14 at 1.25 eV and 14 at 1.5 eV.", "From 1.07 eV to 3.61 eV, ε₁ is negative for one polarisation and positive for another, and that is the widest of several such stretches. But to count as hyperbolic it has to be larger in size than ε₂ in both, and no such range is 0.05 eV wide. Within that stretch it comes nearest at 2.60 eV, where ε is 5.1 + 9.3i along a, 6.7 + 15i along b and −8.7 + 14i along c.", "These values are from the mean of the spectra on several k-meshes, whose plasma energies are 5.2, 5.4 and 5.5 eV."]}], "notes_on_the_results": {"notes": ["The free electrons' plasma energy is 5.47 eV (6.5 along a, 2.9 along b and 6.3 along c). The plasmon is given for light polarised along a, where the crystal conducts best. That polarisation's ε₁ first rises through zero at 1.96 eV, but with an ε₂ of 9.9 that is too damped to count as a plasmon. The lowest zero that is sharp, or has little loss, is the plasmon at 22.71 eV.", "Up to 8 eV, the mean ε₂ of the transitions between bands has local peaks of 19 at 1.9 eV and 11 at 7.3 eV. For light polarised along a, the ε₂ of the transitions between bands is already over 1 at 0.3 eV, the lowest energy that is looked at, so no onset is given. A clear window, in which it stays under 1 just above the plasmon, is looked for only where the plasmon lies under 5 eV.", "At 633 nm, by axis, ε is −0.03 + 9.9i along a, 6.5 + 12i along b and −5.9 + 35i along c. Depending on the polarisation, it reflects 42% along a, 39% along b and 65% along c, a contrast of 26 points.", "The absorption of a small sphere of it in water has no strong, clear peak between 0.5 and 5 eV, but rises to 35 μm² per μm³ by 5 eV. The sphere's plasmon needs ε₁ near −3.5 and a small ε₂.", "From 1.09 eV to 3.60 eV, ε₁ is negative for one polarisation and positive for another, and that is the widest of several such stretches. But to count as hyperbolic it has to be larger in size than ε₂ in both, and no such range is 0.05 eV wide. Within that stretch it comes nearest at 2.24 eV, where ε is 1.8 + 9.1i along a, 9.1 + 13i along b and −13 + 21i along c.", "The remaining notes are on the crystal's structure and ground state.", "Another structure of this formula, one from Alexandria in space group P4/mmm, lies 40 meV per atom below the crystal."]}, "run_times": {"this_property": ["Our DFT code, r²SCAN single point with independent-particle optics (8 atoms, 600 k-points, 300-point k-mesh for the optics, 107 bands, k·p interpolation between the k-points): 82 s on 4 vCPUs (Intel Xeon)."]}}